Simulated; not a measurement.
{"formula": "AgFeSe2", "space_group": "I-42d", "property": "relaxed structure and ground state", "method": {"name": "BLYP", "program": "dft", "in_general": "The crystal is relaxed with density functional theory in a plane-wave PAW code, using BLYP, a GGA functional, with spin. DFT starts from a learned potential's guess (PET-MAD or PET-OMat) where that lies near the starting structure, and from the starting structure too where the guess goes far. A few collinear magnetic orders are tried wherever a moment survives, and the relaxation keeps the starting symmetry unless such an order lowers it. All this is at 0 K, for perfectly ordered crystals, without zero-point energy, spin–orbit coupling, a Hubbard U or long-range dispersion forces."}, "structure": {"cell": {"a": 6.037, "c": 11.327}, "sites": [["Ag", "4a", 0, 0, 0], ["Fe", "4b", 0, 0, 0.5], ["Se", "8d", 0.2958, 0.25, 0.125]], "relaxed_in": "BLYP", "starting_structure": "a calculated one from the Alexandria database", "before_relaxation": {"space_group": "I-42d", "cell": {"a": 5.92, "c": 11.084}, "sites": [["Ag", "4a", 0, 0, 0], ["Fe", "4b", 0, 0, 0.5], ["Se", "8d", 0.2869, 0.25, 0.125]]}}, "values": {"volume_Å3_per_atom": 25.8, "density_g_per_cm3": 5.18, "formation_energy_eV_per_atom": -0.275, "band_gap_eV": 0.16, "least_direct_gap_eV": 0.44, "magnetic_order": "antiferromagnetic", "net_spin_moment_μB_per_formula_unit": 0.0, "largest_atomic_spin_moment_μB": 3.15}, "notes_on_the_results": {"notes": ["Relaxed AgFeSe₂: space group I-42d, 8 atoms in the primitive cell, 25.80 Å³ per atom, 5.18 g/cm³", "Neighbours: Ag has 4 Se at 2.73 Å [AgSe₄ tetrahedron, angles 106 to 118°]. Fe has 4 Se at 2.41 Å [FeSe₄ tetrahedron]. Se has 2 Fe at 2.41 Å (118° apart) and 2 Ag at 2.73 Å.", "Formation energy: −0.275 eV per atom, from fcc Ag (space group Fm-3m), ferromagnetic bcc Fe (space group Im-3m) and trigonal Se (space group P3_121).", "Magnetism: undecided, since the states that were compared may fill their orbitals differently. The results here are for the one that ends lowest, which is antiferromagnetic, with no net moment. Spins are opposed in all of the Fe–Fe pairs at 4.14 Å. The spins form alternating (001) layers, 2.8 Å apart. The moments within atomic spheres, whose radii are about 0.4 of each atom's shortest bond and so grow with it, are Fe ±3.15 μB.", "This is the lowest state found from 11 collinear starts. On the structure relaxed from parallel spins, rougher runs with fewer k-points give the states these energies in meV per Fe, by the share of Fe–Fe pairs that are opposed: this order (all at 4.16 Å and none at 6.04 Å), −399; 3/4 at 4.16 Å and half at 6.04 Å, −332; half at 4.16 Å and all at 6.04 Å, −233; half at 4.16 Å and none at 6.04 Å, −230; parallel, 0. With each relaxed and with the full k-points, this state lies 415 meV per Fe below parallel spins. The list leaves out further states, from −131 up.", "The starting symmetry leaves electrons in a partly filled degenerate level, so strains that split it were tried too, and led to this state. Parallel spins weren't found with it split alike, so the difference between the two isn't a coupling of spins alone, and isn't counted as one.", "Band gap (BLYP): 0.16 eV, indirect, from the zone-boundary point k = (0.5, 0.5, 0) to the zone-boundary point k = (0, 0, 1). The least direct gap is 0.44 eV, at the zone-boundary point k = (0, 0, 1). Here k is in the reciprocal axes of the conventional cell."]}, "run_times": {"this_calculation": ["The learned potential PET-OMat, first guess at the structure, which DFT may not use (8 atoms): 9 s on 4 vCPUs (AMD EPYC).", "BLYP single point, 14 runs: from 7 s (8 atoms, 147 k-points, light settings) to 37 s (8 atoms, 432 k-points, spin-polarised) on 4 vCPUs (AMD EPYC), summing to 3.7 min.", "BLYP single point, 3 runs (16 atoms, spin-polarised, light settings): from 26 s (72 k-points) to 33 s (108 k-points) on 16 vCPUs, summing to 85 s.", "BLYP relaxation (8 atoms, 200 k-points, spin-polarised, 6 steps): 51 s on 4 vCPUs (AMD EPYC).", "BLYP relaxation, 3 runs (8 atoms, spin-polarised): from 6 s (5×5×5 k-mesh, 5 steps) to 21 s (96 k-points, 6 steps) on 16 vCPUs, summing to 41 s.", "BLYP single point with band energies (8 atoms, 6×6×6 k-mesh, bands at 180 k-points, spin-polarised): 37 s on 16 vCPUs (Intel Xeon).", "BLYP single point with band energies (8 atoms, 6×6×6 k-mesh, bands at 35 k-points, spin-polarised): 33 s on 4 vCPUs (AMD EPYC).", "Together these used 65 vCPU-minutes."]}}